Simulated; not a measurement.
{"formula": "NaSr2CeS4", "space_group": "P2/m", "property": "effective masses", "method": {"name": "r²SCAN+rVV10 without spin–orbit coupling or phonons, as the bare bands' conductivity masses, averaged over each edge's carriers at 300 K", "program": "The DFT code and BoltzTraP2 26.3.1", "known_error": "We have no test on magnets or on bands as narrow as its holes', whose masses depend strongly on the functional, and whose real carriers often hop as small polarons."}, "notes": ["A carrier's mass is the harmonic mean over directions.", "The distance to the next band is the least at one k-point, among the states within 0.1 eV of the edge.", "The moments are held in their order, which a real crystal may have lost at 300 K. Another order, even of nearly the same energy, can halve or double a heavy mass.", "Values are capped at 50 mₑ. A heavier mass is only rough, and the interpolation's noise can make it far too light.", "The remaining notes are on the crystal's structure and ground state.", "r²SCAN leaves the 4f electron of trivalent Ce at the Fermi level, which can make an insulator a metal. A partly filled 4f shell has several states in r²SCAN, and a calculation can end in one that is up to 0.1 eV per atom above the lowest.", "Beside the open 4f shell of trivalent Ce, Eu or Yb, the gap in r²SCAN+rVV10 usually opens at the 4f levels, and was 4 to 8 times too narrow in our tests on five oxides.", "r²SCAN+rVV10 can choose the wrong magnetic order, or give one to a crystal that really has none."], "caution": "Some of these results are doubtful; see the notes after them.", "values": {"electron_mass_mₑ": 0.59, "electron_masses_by_direction_mₑ": {"along [101]": 0.4, "along b": 0.45, "along [10−1]": 3.2}, "electron_density_of_states_mass_mₑ": 0.78, "effective_density_of_conduction_states_at_300_K_per_cm3": 1.7e+19, "distance_to_the_next_conduction_band_of_its_spin_eV": 0.48, "hole_mass_mₑ": "over 50", "hole_masses_by_direction_mₑ": {"at 13° from [10−1]": "over 50", "at 13° from [101]": "over 50", "along b": "over 50"}, "hole_density_of_states_mass_mₑ": 30, "effective_density_of_valence_states_at_300_K_per_cm3": 4.1e+21, "distance_to_the_next_valence_band_of_its_spin_eV": 1.56}, "structure": {"cell": {"a": 7.176, "b": 4.208, "c": 7.204, "beta": 108.84}, "sites": [["Na", "1a", 0, 0, 0], ["Sr", "1f", 0, 0.5, 0.5], ["Sr", "1g", 0.5, 0, 0.5], ["Ce", "1e", 0.5, 0.5, 0], ["S", "2m", 0.2575, 0, 0.7617], ["S", "2n", 0.2582, 0.5, 0.244]], "relaxed_in": "r²SCAN+rVV10", "starting_structure": "a calculated one from the Alexandria database"}, "ground_state": {"method": "r²SCAN+rVV10", "program": "dft", "energy_above_hull_meV_per_atom": 30, "magnetic_order": "antiferromagnetic", "kind_of_order_is_decided_in_this_method": false}, "notes_on_the_results": {"notes": ["Holes: 1800 mₑ at 13° from [10−1], 2800 at 13° from [101] and 22000 along b, with a harmonic mean of 3100. Their density-of-states mass, with all bands and valleys, is 29.8 mₑ. At the edge's own wavevector, the next band of its spin lies 1.68 eV lower. Among the states within 0.1 eV of the edge, that vertical distance falls to about 1.56 eV.", "The gap of these bands, 0.56 eV, is well under HSE06's, 2.64, so their edges may be other states than the real ones, or have other shapes.", "The conduction band may be cerium's 4f, which r²SCAN misplaces.", "The magnetic cell is twice as large as the crystal's primitive cell. That folds the bands, so the next band can be the same one, brought from another wavevector.", "The remaining notes are on the crystal's structure and ground state.", "The magnetic order is undecided, since the states that were compared may fill their orbitals differently."]}, "run_times": {"this_property": ["r²SCAN+rVV10 single point with band energies, 6 runs (16 atoms, 120 k-points, spin-polarised): from 85 s (bands at 46 k-points) to 3.7 min (bands at 320 k-points) on 16 vCPUs (Intel Xeon), summing to 17 min.", "BoltzTraP2, band interpolation and Boltzmann transport (16 atoms, 8 bands, 650 irreducible k-points): 27 s on 4 vCPUs (AMD EPYC).", "Together these used 4.5 vCPU-hours."]}}